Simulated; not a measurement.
{"material": "amorphous Si₅₄Y₄₀B₆ oxynitride with 35% N", "nominal_atomic_percent": {"B": 2.39, "N": 21.04, "O": 39.07, "Si": 21.54, "Y": 15.96}, "how_its_cells_were_made": "The learned potential PET-MAD-S 1.6 cooled 6 melts of about 101 atoms (starting temperature 4000 to 4500 K) at 110 to 120 K/ps, with its pressure corrected to DFT's, to 45% of their starting temperature, and then to 300 K in a few ps. VASP, in r²SCAN+rVV10 without spin, then relaxed each glass's atoms and volume at 0 K. Springs kept the hot anions from pairing. So fast a quench leaves more disorder than a real glass has, and the composition may really crystallise or unmix.", "cell": "Number 5 of 6. One cell's values scatter about the glass's.", "atoms_in_the_cell": {"B": 2, "N": 22, "O": 40, "Si": 23, "Y": 16}, "structure": {"method": "A learned potential's quench, last relaxed in r²SCAN+rVV10 by our DFT code.", "cubic_cell_side_angstrom": 10.986, "positions_angstrom": {"B": [[3.18, 2.81, 2.65], [2.75, 4.37, 0.69]], "N": [[10.41, 8.07, 9.53], [9.66, 1.94, 5.06], [3.1, 3.82, 3.66], [3.13, 5.2, 10.63], [2.8, 1.44, 2.76], [6.88, 5.86, 1.51], [7.52, 10.75, 1.98], [6.48, 8.54, 0.48], [4.49, 5.43, 8.08], [4.3, 10.76, 4.59], [4.66, 3.11, 6.1], [8.86, 3.26, 9.47], [1.56, 4.72, 1.49], [1.38, 10.55, 4.22], [5.97, 8.09, 7.87], [8.13, 6.69, 10.19], [3.51, 3.24, 1.23], [0.3, 2.75, 10.94], [6.39, 5.49, 6.46], [2.21, 1.86, 5.37], [1.5, 8.26, 5.91], [1.14, 10.86, 7.1]], "O": [[10.26, 0.29, 2.2], [7.56, 10.06, 6.72], [4.19, 10.83, 1.0], [5.05, 0.18, 8.31], [8.01, 9.27, 9.18], [2.67, 8.92, 2.35], [4.8, 7.29, 2.91], [2.14, 4.47, 6.08], [8.65, 4.2, 7.04], [2.85, 1.92, 7.96], [3.5, 8.56, 10.94], [1.52, 10.33, 0.62], [7.47, 8.11, 2.84], [1.84, 7.5, 9.11], [0.29, 2.39, 7.31], [8.54, 2.26, 2.63], [0.03, 5.94, 7.09], [0.38, 4.17, 3.81], [2.14, 6.41, 3.47], [6.94, 1.2, 4.41], [8.84, 1.53, 0.3], [10.24, 9.74, 5.71], [7.0, 6.09, 4.07], [6.06, 2.28, 1.2], [4.2, 1.98, 10.11], [2.8, 10.94, 9.59], [9.1, 8.85, 0.79], [9.16, 5.62, 5.01], [4.14, 7.15, 6.09], [7.81, 1.64, 7.34], [7.5, 3.68, 4.59], [10.38, 0.66, 9.31], [8.59, 7.56, 7.19], [9.74, 4.66, 1.26], [0.97, 7.51, 0.75], [5.3, 6.68, 10.31], [6.36, 3.46, 8.21], [10.32, 7.7, 3.44], [5.57, 4.15, 10.51], [0.18, 5.49, 10.17]], "Si": [[0.67, 7.12, 10.18], [0.17, 4.38, 0.47], [7.94, 3.08, 8.04], [6.74, 6.88, 0.13], [0.92, 9.84, 5.73], [2.81, 0.55, 4.3], [7.58, 5.15, 5.3], [3.03, 9.71, 0.97], [8.19, 2.24, 4.3], [3.8, 0.99, 8.86], [1.76, 4.85, 3.24], [4.56, 5.32, 9.79], [5.39, 4.21, 7.11], [7.54, 8.72, 7.64], [7.61, 9.15, 1.54], [5.37, 6.73, 7.09], [6.33, 6.84, 2.81], [9.94, 2.03, 10.11], [4.89, 2.88, 0.29], [8.78, 0.83, 1.77], [3.15, 3.38, 5.38], [1.6, 1.5, 6.96], [8.88, 8.25, 10.18]], "Y": [[5.24, 9.19, 9.74], [9.1, 6.16, 2.8], [2.17, 1.43, 0.37], [10.24, 7.55, 5.67], [5.94, 0.61, 6.27], [3.32, 8.37, 4.47], [0.31, 9.21, 2.29], [0.27, 1.72, 3.59], [2.21, 6.45, 7.17], [0.92, 9.86, 9.14], [10.76, 4.02, 5.97], [5.52, 0.55, 2.72], [9.37, 5.79, 8.55], [7.79, 3.73, 0.59], [9.62, 0.52, 6.9], [3.05, 6.86, 1.39]]}}, "density": {"method": "The volume that VASP's r²SCAN+rVV10 gave after the learned potential's quench.", "known_error": "It was 4% from the measured density (root mean square) in 45 oxide glasses and dense films.", "g_per_cm3": 3.8}, "thermal_conductivity": {"method": "Calculated by the harmonic theory of Allen and Feldman, in r²SCAN+rVV10 without spin, by our plane-wave PAW DFT code. That relaxed the cell's atoms again at its volume, to 0.003 eV/Å, and found its force constants by perturbation theory, at 500 eV and Γ. They were interpolated to 4×4×4 wavevectors, with the long-ranged forces of the Born charges. A mode's diffusivity sums its couplings to the others by the heat flux, and we gave that sum's delta function a Gaussian's standard deviation of 1.4 meV, which is four spacings of the lower half of the modes. The modes have Bose–Einstein statistics, and the structure is frozen at every temperature. Anharmonicity, the long free paths of sound waves, any electrons' heat and a film's interfaces are left out.", "known_error": "It usually reads low, and it failed its check on films. For about 55 bulk oxide glasses at room temperature, it gave a median 0.8 of the measured value, and 0.65 to 1.1 for eight in ten. About a quarter of those were measured as diffusivities, which we multiplied by our own heat capacities. For 19 oxide and nitride films the median was 0.8 too, but that range was 0.5 to 1.6, and it predicted the changes between one laboratory's films no better than assuming none. In–Zn and In–Ga–Zn oxides read 0.45 to 0.75, and no oxide of Hf or Zr could be checked. Other temperatures are nearly unchecked, and the cold values can be much lower still, as Si₃N₄'s was at 100 K.", "at_300_k_w_per_m_k": 0.818, "along_x_y_and_z_at_300_k_w_per_m_k": [0.766, 0.784, 0.903], "by_temperature_w_per_m_k": {"100 K": 0.398, "150 K": 0.562, "200 K": 0.676, "250 K": 0.758, "300 K": 0.818, "400 K": 0.897, "500 K": 0.945, "600 K": 0.975}}, "dielectric_response": {"method": "Perturbation theory in r²SCAN+rVV10 by our DFT code, on a shifted 2×2×2 mesh, with the ions' part from the harmonic modes at Γ. One soft mode can dominate that part in a cell.", "known_error": "These weren't themselves checked against measurements. In 356 oxide cells both constants were a median 2% above those of a method in VASP, whose static constant erred by about 25% against measured oxides. That one was 1.6 to 1.8 times too high for five of nine films with much La or Zr, and only 0.4 to 0.6 of the four highest measured constants, those of Nb₂O₅, SrTa₂O₆, LaLuO₃ and a bismuth borate.", "electronic_dielectric_constant": 3.56, "static_dielectric_constant": 11.8, "mean_born_charges_e": {"B": 1.72, "N": -2.39, "O": -2.08, "Si": 3.19, "Y": 3.69}}, "run_times": ["r²SCAN+rVV10 relaxation, perturbation theory with a field and Allen–Feldman sums in our DFT code (103 atoms): 377 s on 16 vCPUs (AMD EPYC)."]}